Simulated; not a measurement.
{"formula": "UCo2P2", "space_group": "P4/nmm", "property": "phonon spectrum", "method": {"name": "harmonic phonons by finite displacements in r²SCAN", "program": "The DFT code for the forces and phonopy 4.13 for the interpolation, with our own scripts for the force constants and sums", "known_error": "In our tests on crystals that r²SCAN makes magnetic metals, the highest optical frequency at Γ, without any longitudinal shift, was typically 4% from the measured one and at worst 19% (12 crystals), but it gave a stable ferromagnet (hcp Co) a large imaginary mode in two programs."}, "notes": ["The force constants are from frozen waves at 7 distinct wavevectors, on a superlattice that is at least 11 Å across.", "The k-mesh stands for a supercell 45 Å across, and not the 48 or more that we aim at in a metal, to keep within our limits on one calculation's memory and time.", "The electrons are smeared by 0.15 eV, which weakens any anomaly that comes from the Fermi surface.", "The sums over the modes are given whether or not the crystal survives to each temperature, and leave out anharmonicity, thermal expansion, the electrons' part and the spins' part.", "The k-points can move a metal's low modes far: in our tests a denser mesh raised one by half in one metal, and made a large imaginary one real in another.", "An instability that the Fermi surface causes between the calculated wavevectors could be missed, as could a weak one to a uniform strain.", "The Debye temperature is that of a Debye spectrum with the same mean frequency, and can lie far from the usual one, which rests on the sound waves.", "The dispersion's lines are in the reciprocal axes of the conventional cell, and run from Γ up to the wave that doubles the primitive cell. A point with * is interpolated, which is least sure for the lowest branches, and can make a real mode imaginary.", "The vibrations are calculated without spin–orbit coupling, which can shift them with such heavy atoms.", "The remaining notes are on the crystal's structure and ground state.", "A partly filled 5f shell has several states in r²SCAN, and a calculation can end in one that is up to 0.1 eV per atom above the lowest, with another gap and another ranking of the magnetic orders. In our tests, r²SCAN's volumes for metals with moments on uranium ran from 4% too small to 7% too large.", "DFT can miss strong correlation in the 5f bands of uranium, so the real states at the Fermi level may be quite different.", "r²SCAN can give a metal moments that are too large, or that the real one lacks, and can choose the wrong order."], "caution": "The crystal's structure or ground state is in some doubt; see the notes after the results.", "structure": {"origin_choice": 2, "cell": {"a": 3.979, "c": 8.792}, "sites": [["U", "2c", 0.25, 0.25, 0.249], ["Co", "2a", 0.75, 0.25, 0], ["Co", "2c", 0.25, 0.25, 0.6098], ["P", "2b", 0.75, 0.25, 0.5], ["P", "2c", 0.25, 0.25, 0.8643]], "relaxed_in": "r²SCAN", "starting_structure": "a calculated one from the Materials Project"}, "values": {"has_imaginary_modes": false, "highest_frequency_cm-1": 400, "optical_frequencies_at_gamma_cm-1": [90, 90, 114, 128, 128, 146, 146, 151, 163, 163, 191, 201, 201, 214, 258, 295, 295, 297, 328, 328, 355, 372, 372, 384, 398, 400, 400], "frequencies_at_zone_boundary_cm-1": {"Z": [57, 57, 61, 61, 90, 93, 137, 137, 142, 142, 163, 163, 166, 180, 192, 200, 200, 265, 297, 297, 298, 326, 326, 369, 372, 372, 382, 393, 400, 400], "X": [93, 93, 96, 96, 116, 116, 118, 118, 161, 161, 165, 165, 186, 186, 212, 212, 262, 262, 318, 318, 335, 335, 343, 343, 359, 359, 377, 377, 383, 383], "R": [95, 95, 96, 96, 116, 116, 117, 117, 151, 151, 164, 164, 200, 200, 210, 210, 261, 261, 318, 318, 330, 330, 345, 345, 358, 358, 379, 379, 383, 383], "A": [96, 96, 102, 102, 110, 110, 183, 183, 183, 183, 184, 184, 189, 189, 226, 226, 282, 282, 302, 302, 315, 315, 338, 338, 358, 358, 365, 365, 385, 385], "M": [98, 98, 104, 104, 108, 108, 173, 173, 183, 183, 183, 183, 200, 200, 222, 222, 282, 282, 302, 302, 313, 313, 340, 340, 359, 359, 364, 364, 385, 385]}, "dispersion_cm-1": {"(ζ, 0, 0)": {"ζ = 0": [0, 0, 0, 90, 90, 114, 128, 128, 146, 146, 151, 163, 163, 191, 201, 201, 214, 258, 295, 295, 297, 328, 328, 355, 372, 372, 384, 398, 400, 400], "ζ = 1/4*": [56, 64, 95, 96, 102, 105, 129, 146, 148, 151, 155, 161, 188, 191, 201, 214, 220, 257, 305, 308, 318, 325, 327, 358, 372, 377, 377, 385, 388, 393], "ζ = 1/2": [93, 93, 96, 96, 116, 116, 118, 118, 161, 161, 165, 165, 186, 186, 212, 212, 262, 262, 318, 318, 335, 335, 343, 343, 359, 359, 377, 377, 383, 383]}, "(ζ, ζ, 0)": {"ζ = 0": [0, 0, 0, 90, 90, 114, 128, 128, 146, 146, 151, 163, 163, 191, 201, 201, 214, 258, 295, 295, 297, 328, 328, 355, 372, 372, 384, 398, 400, 400], "ζ = 1/4*": [81, 82, 100, 100, 105, 110, 148, 153, 159, 165, 176, 180, 189, 196, 208, 209, 214, 256, 305, 309, 322, 328, 338, 357, 359, 368, 373, 381, 391, 391], "ζ = 1/2": [98, 98, 104, 104, 108, 108, 173, 173, 183, 183, 183, 183, 200, 200, 222, 222, 282, 282, 302, 302, 313, 313, 340, 340, 359, 359, 364, 364, 385, 385]}, "(0, 0, ζ)": {"ζ = 0": [0, 0, 0, 90, 90, 114, 128, 128, 146, 146, 151, 163, 163, 191, 201, 201, 214, 258, 295, 295, 297, 328, 328, 355, 372, 372, 384, 398, 400, 400], "ζ = 1/4*": [31, 31, 53, 80, 80, 110, 132, 132, 145, 145, 156, 163, 163, 191, 200, 201, 201, 262, 296, 296, 297, 327, 327, 361, 372, 372, 383, 396, 400, 400], "ζ = 1/2": [57, 57, 61, 61, 90, 93, 137, 137, 142, 142, 163, 163, 166, 180, 192, 200, 200, 265, 297, 297, 298, 326, 326, 369, 372, 372, 382, 393, 400, 400]}}, "density_of_states": {"bin_width_cm-1": 25, "percent_of_modes": [0, 0, 2, 10, 8, 5, 11, 11, 7, 1, 4, 1, 9, 8, 11, 11, 0]}, "mean_frequency_cm-1": 234, "mean_frequency_by_element_cm-1": {"U": 104, "Co": 221, "P": 313}, "debye_temperature_of_the_mean_frequency_K": 450, "widest_gap_cm-1": 13, "branch_groups": [{"branches": 18, "range_cm-1": [0, 282], "kinetic_energy_percent": {"Co": 54, "U": 33, "P": 13}}, {"branches": 12, "range_cm-1": [295, 400], "kinetic_energy_percent": {"P": 80, "Co": 19}}], "zero_point_energy_meV_per_atom": 43.6, "vibrational_free_energy_meV_per_atom": {"50 K": 43, "100 K": 41, "200 K": 28, "298 K": 5, "600 K": -106, "1000 K": -311}, "vibrational_entropy_J_per_K_mol_atoms": {"50 K": 1.8, "100 K": 7.2, "200 K": 18.1, "298 K": 26.4, "600 K": 42.7, "1000 K": 55.2}, "isochoric_heat_capacity_J_per_K_mol_atoms": {"50 K": 4.4, "100 K": 11.6, "200 K": 19.4, "298 K": 22.1, "600 K": 24.2, "1000 K": 24.7}, "isochoric_specific_heat_at_298_K_J_per_g_K": 0.264, "mean_on_site_force_constant_N_per_m": {"U": 166, "Co": 192, "P": 190}, "rms_displacement_along_one_axis_at_298_K_Å": {"U": 0.06, "Co": 0.064, "P": 0.066}, "rms_displacement_along_one_axis_at_0_K_Å": {"U": 0.027, "Co": 0.038, "P": 0.044}, "rms_displacement_by_axis_at_298_K_Å": {"U": {"c": 0.061, "perpendicular to c": 0.059}, "Co": {"c": 0.062, "perpendicular to c": 0.065}, "P": {"c": 0.063, "perpendicular to c": 0.067}}}, "ground_state": {"method": "r²SCAN", "program": "dft", "energy_above_hull_meV_per_atom": 0, "magnetic_order": "antiferromagnetic", "kind_of_order_is_decided_in_this_method": false}, "notes_on_the_results": {"notes": ["The zone's boundary is listed only where a wave doubles the cell. The softest mode there has 68% of its kinetic energy on U and 23% on Co, and moves the atoms mostly perpendicular to c.", "The forces are those of its calculated antiferromagnetic order at 0 K.", "The remaining notes are on the crystal's structure and ground state.", "The ground state's moments on uranium are the spins alone, without the orbital moments that spin–orbit coupling brings. The real moments on uranium, and their order, may be quite different, and in many such metals they vanish.", "The magnetic order is undecided, since the lowest states are too close to rank with confidence."]}, "run_times": {"this_property": ["r²SCAN single point, 31 runs (spin-polarised): from 1.7 min (20 atoms, 256 k-points) to 55 min (40 atoms, 128 k-points) on 16 vCPUs, summing to 12 h.", "r²SCAN single point, 9 runs (80 atoms, 64 k-points, spin-polarised): 37 min to 1.7 h each on 32 vCPUs, summing to 8.8 h.", "phonopy, phonon spectrum and thermal properties from given force constants (10 atoms): 2 s on 4 vCPUs (AMD EPYC).", "phonopy, phonon density of states from given force constants (10 atoms): 1 s on 4 vCPUs (AMD EPYC).", "phonopy, phonon dispersion from given force constants (10 atoms): 1 s on 4 vCPUs (AMD EPYC).", "Together these used 479 vCPU-hours."]}}